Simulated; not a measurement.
{"formula": "K2AgCaBr5", "space_group": "Cmc2_1", "property": "phonon spectrum", "method": {"name": "harmonic phonons by finite displacements in r²SCAN+rVV10", "program": "The DFT code for the forces and phonopy 4.13 for the interpolation, with our own scripts for the force constants and sums", "known_error": "In our tests of r²SCAN on insulators without moments, the highest optical frequency at Γ, without any longitudinal shift, was typically 1.3% from the measured one (91 crystals) and the entropy at 298 K 1.2% (62), with nine in ten within about 6 and 4%, but one soft polar mode was 30% too low."}, "notes": ["The force constants are from frozen waves at 6 distinct wavevectors, on a superlattice that is at least 8 Å across.", "The LO–TO splitting is from Born charges and ε∞ found by perturbation theory with r²SCAN.", "The optical frequencies at Γ are without the shift of the longitudinal modes.", "On a superlattice under 10 Å across the displacements may be off by 5% or more, since it has few of the long waves on which they rest.", "The sums over the modes are given whether or not the crystal survives to each temperature, and leave out anharmonicity and thermal expansion.", "An instability between the calculated wavevectors could be missed, as could a weak one to a uniform strain.", "The Debye temperature is that of a Debye spectrum with the same mean frequency, and can lie far from the usual one, which rests on the sound waves.", "The dispersion's lines are in the reciprocal axes of the conventional cell, and run from Γ up to the wave that doubles the primitive cell. A point with * is interpolated, which is least sure for the lowest branches, and can make a real mode imaginary. At ζ = 0 the longitudinal modes have their shift for that direction. On a superlattice under 10 Å across, a low mode with * can be off by half or more, as one was in our test of HfVGe.", "Wavevectors q are in the reciprocal axes of the conventional cell. After ≡ comes the shortest equivalent one.", "The remaining notes are on the crystal's structure and ground state.", "r²SCAN+rVV10 puts Cu's and Ag's filled d levels too high, so such a compound's gap is typically 1 to 2 eV too narrow, and can close."], "caution": "The crystal's structure or ground state is in some doubt; see the notes after the results.", "values": {"has_imaginary_modes": false, "highest_frequency_cm-1": 234, "optical_frequencies_at_gamma_cm-1": [19, 20, 25, 31, 31, 42, 44, 44, 46, 47, 50, 50, 54, 58, 58, 68, 71, 73, 83, 88, 90, 93, 93, 95, 95, 101, 101, 103, 106, 109, 115, 120, 121, 121, 122, 123, 129, 131, 135, 142, 144, 144, 146, 166, 168, 170, 178, 198, 204, 206, 224], "highest_longitudinal_frequency_at_gamma_cm-1": 234, "frequencies_at_zone_boundary_cm-1": {"q = (0, 0, 1/2)": [16, 16, 17, 17, 24, 24, 32, 32, 35, 35, 46, 46, 48, 48, 56, 56, 59, 59, 64, 64, 82, 82, 88, 88, 91, 91, 98, 98, 104, 104, 108, 108, 112, 112, 120, 120, 122, 122, 127, 127, 134, 134, 144, 144, 145, 145, 167, 167, 176, 176, 204, 204, 222, 222], "q = (1, 0, 0) ≡ (0, 1, 0)": [19, 19, 23, 24, 27, 29, 33, 34, 37, 40, 46, 48, 49, 50, 53, 57, 60, 65, 68, 68, 76, 78, 83, 85, 87, 94, 97, 98, 101, 102, 103, 103, 106, 109, 112, 121, 122, 123, 125, 126, 136, 136, 144, 146, 148, 154, 166, 168, 170, 175, 201, 222, 222, 234], "q = (1/2, 1/2, 0)": [19, 23, 28, 30, 34, 43, 51, 52, 57, 58, 58, 61, 62, 65, 68, 71, 73, 74, 75, 78, 80, 82, 83, 85, 91, 91, 96, 96, 97, 98, 102, 102, 117, 117, 121, 122, 129, 131, 134, 136, 138, 138, 140, 141, 144, 153, 163, 163, 174, 181, 202, 202, 212, 213], "q = (1, 0, 1/2) ≡ (0, 1, 1/2)": [21, 21, 22, 22, 31, 31, 34, 34, 37, 37, 43, 43, 52, 52, 58, 58, 65, 65, 65, 65, 74, 74, 82, 82, 91, 91, 98, 98, 102, 102, 104, 104, 107, 107, 118, 118, 121, 121, 124, 124, 136, 136, 145, 145, 150, 150, 167, 167, 172, 172, 213, 213, 227, 227], "q = (1/2, 1/2, 1/2)": [22, 22, 32, 32, 36, 36, 51, 51, 57, 57, 60, 60, 64, 64, 68, 68, 75, 75, 77, 77, 82, 82, 84, 84, 90, 90, 93, 93, 98, 98, 103, 103, 117, 117, 122, 122, 130, 130, 135, 135, 139, 139, 140, 140, 148, 148, 163, 163, 178, 178, 203, 203, 212, 212]}, "dispersion_cm-1": {"(ζ, 0, 0)": {"ζ = 0": [0, 0, 0, 19, 20, 25, 31, 31, 42, 44, 44, 46, 47, 50, 50, 54, 58, 58, 68, 71, 73, 83, 88, 90, 93, 93, 95, 95, 101, 101, 103, 106, 109, 115, 120, 121, 121, 123, 129, 131, 131, 135, 142, 144, 144, 147, 168, 170, 178, 198, 204, 206, 208, 224], "ζ = 1/2*": [19, 23, 28, 30, 34, 43, 50, 52, 57, 58, 60, 60, 63, 66, 67, 70, 73, 74, 76, 78, 80, 81, 84, 84, 91, 91, 95, 97, 98, 98, 102, 102, 117, 117, 121, 122, 129, 132, 134, 135, 138, 138, 140, 141, 144, 153, 163, 163, 174, 181, 202, 202, 212, 213], "ζ = 1": [19, 19, 23, 24, 27, 29, 33, 34, 37, 40, 46, 48, 49, 50, 53, 57, 60, 65, 68, 68, 76, 78, 83, 85, 87, 94, 97, 98, 101, 102, 103, 103, 106, 109, 112, 121, 122, 123, 125, 126, 136, 136, 144, 146, 148, 154, 166, 168, 170, 175, 201, 222, 222, 234]}, "(0, ζ, 0)": {"ζ = 0": [0, 0, 0, 19, 20, 31, 31, 33, 42, 44, 44, 46, 47, 50, 50, 55, 58, 58, 68, 71, 73, 83, 88, 90, 93, 93, 95, 97, 101, 102, 103, 106, 110, 115, 121, 121, 121, 122, 123, 131, 132, 135, 142, 144, 146, 156, 166, 168, 170, 178, 198, 206, 224, 234], "ζ = 1/2*": [13, 13, 21, 22, 25, 30, 31, 35, 38, 41, 42, 45, 49, 50, 51, 57, 59, 63, 68, 69, 73, 81, 86, 88, 90, 94, 95, 97, 101, 102, 103, 106, 107, 112, 116, 121, 121, 122, 125, 128, 134, 136, 144, 144, 146, 156, 166, 168, 170, 176, 200, 215, 223, 234], "ζ = 1": [19, 19, 23, 24, 27, 29, 33, 34, 37, 40, 46, 48, 49, 50, 53, 57, 60, 65, 68, 68, 76, 78, 83, 85, 87, 94, 97, 98, 101, 102, 103, 103, 106, 109, 112, 121, 122, 123, 125, 126, 136, 136, 144, 146, 148, 154, 166, 168, 170, 175, 201, 222, 222, 234]}, "(0, 0, ζ)": {"ζ = 0": [0, 0, 0, 20, 20, 25, 31, 32, 42, 44, 45, 46, 47, 50, 50, 54, 58, 60, 68, 71, 73, 84, 88, 90, 93, 95, 95, 95, 101, 103, 106, 109, 113, 117, 120, 121, 122, 123, 124, 129, 131, 136, 143, 144, 144, 146, 166, 168, 174, 178, 204, 204, 220, 224], "ζ = 1/4*": [9, 9, 16, 19, 20, 24, 29, 32, 40, 41, 43, 46, 50, 50, 51, 53, 59, 60, 66, 67, 77, 84, 89, 89, 90, 93, 96, 98, 103, 104, 105, 110, 112, 115, 120, 121, 121, 122, 126, 128, 133, 136, 143, 144, 144, 145, 167, 167, 174, 178, 204, 204, 220, 224], "ζ = 1/2": [16, 16, 17, 17, 24, 24, 32, 32, 35, 35, 46, 46, 48, 48, 56, 56, 59, 59, 64, 64, 82, 82, 88, 88, 91, 91, 98, 98, 104, 104, 108, 108, 112, 112, 120, 120, 122, 122, 127, 127, 134, 134, 144, 144, 145, 145, 167, 167, 176, 176, 204, 204, 222, 222]}}, "density_of_states": {"bin_width_cm-1": 20, "percent_of_modes": [2, 10, 13, 13, 15, 11, 16, 5, 6, 2, 6, 1]}, "mean_frequency_cm-1": 101, "mean_frequency_by_element_cm-1": {"K": 104, "Ag": 65, "Ca": 173, "Br": 93}, "debye_temperature_of_the_mean_frequency_K": 193, "widest_gap_cm-1": 7, "branch_groups": [{"branches": 46, "range_cm-1": [0, 156], "kinetic_energy_percent": {"Br": 60, "K": 26, "Ag": 11}}, {"branches": 8, "range_cm-1": [163, 234], "kinetic_energy_percent": {"Ca": 60, "Br": 27, "Ag": 10}}], "zero_point_energy_meV_per_atom": 18.8, "vibrational_free_energy_meV_per_atom": {"50 K": 17, "100 K": 8, "200 K": -24, "298 K": -67, "600 K": -245, "1000 K": -541}, "vibrational_entropy_J_per_K_mol_atoms": {"50 K": 10.1, "100 K": 22.2, "200 K": 37.7, "298 K": 47.2, "600 K": 64.5, "1000 K": 77.2}, "isochoric_heat_capacity_J_per_K_mol_atoms": {"50 K": 13.7, "100 K": 20.5, "200 K": 23.6, "298 K": 24.3, "600 K": 24.8, "1000 K": 24.9}, "isochoric_specific_heat_at_298_K_J_per_g_K": 0.35, "mean_on_site_force_constant_N_per_m": {"K": 27, "Ag": 48, "Ca": 78, "Br": 49}, "rms_displacement_along_one_axis_at_298_K_Å": {"K": 0.18, "Ag": 0.28, "Ca": 0.141, "Br": 0.161}, "rms_displacement_along_one_axis_at_0_K_Å": {"K": 0.07, "Ag": 0.068, "Ca": 0.057, "Br": 0.054}, "rms_displacement_by_axis_at_298_K_Å": {"K": {"a": 0.163, "b": 0.168, "c": 0.206}, "Ag": {"a": 0.237, "b": 0.351, "c": 0.237}, "Ca": {"a": 0.128, "b": 0.143, "c": 0.15}, "Br": {"a": 0.158, "b": 0.153, "c": 0.171}}}, "structure": {"cell": {"a": 4.329, "b": 18.586, "c": 13.65}, "sites": [["K", "4a", 0, 0.1088, 0], ["K", "4a", 0, 0.1293, 0.375], ["Ag", "4a", 0, 0.4762, 0.2333], ["Ca", "4a", 0, 0.2068, 0.6727], ["Br", "4a", 0, 0.055, 0.6303], ["Br", "4a", 0, 0.2851, 0.0289], ["Br", "4a", 0, 0.3059, 0.3154], ["Br", "4a", 0, 0.3609, 0.6844], ["Br", "4a", 0, 0.4953, 0.9184]], "relaxed_in": "r²SCAN+rVV10", "starting_structure": "a calculated one from the Alexandria database"}, "ground_state": {"method": "r²SCAN+rVV10", "program": "dft", "energy_above_hull_meV_per_atom": 7, "magnetic_order": "none"}, "notes_on_the_results": {"notes": ["The zone's boundary is listed only where a wave doubles the cell. The softest mode there has 51% of its kinetic energy on Br and 37% on Ag, and moves the atoms mostly along a. Ag moves furthest.", "The remaining notes are on the crystal's structure and ground state.", "The crystal's relaxation moved far from the starting structure."]}, "run_times": {"this_property": ["r²SCAN+rVV10 single point (18 atoms, 40 k-points): 66 s on 4 vCPUs (Intel Xeon).", "r²SCAN+rVV10 single point, 144 runs: from 11 s (18 atoms, 40 k-points) to 61 s (36 atoms, 20 k-points) on 16 vCPUs (Intel Xeon), summing to 78 min.", "r²SCAN DFPT permittivity and Born charges with their ground state (18 atoms, 20 k-points, further k-points of its own for the field's response): 49 s on 16 vCPUs (Intel Xeon).", "phonopy, phonon spectrum and thermal properties from given force constants (18 atoms): 5 s on 4 vCPUs (AMD EPYC).", "phonopy, phonon density of states from given force constants (18 atoms): 2 s on 4 vCPUs (AMD EPYC).", "phonopy, phonon dispersion from given force constants (18 atoms): 2 s on 4 vCPUs (AMD EPYC).", "Together these used 21 vCPU-hours."]}}